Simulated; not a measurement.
{"formula": "HgCr2S4", "space_group": "Fd-3m", "property": "each d shell's own U and V, and the gap and moments with them", "method": {"name": "linear response for U and V in r²SCAN, starting from the crystal as relaxed in r²SCAN", "program": "dft", "settings": {"element": "Cr"}, "run_in": "r²SCAN+U+V", "as_run": ["The DFT code calculated U and V by linear response in r²SCAN, from small finite shifts of the levels, in the ground state's magnetic order and with no atom moved, and repeated that until they were self-consistent."], "by_quantity": ["band gap, spin moment of Cr: r²SCAN with its own U and V"], "in_general": "U, the repulsion within a d shell, and V, that with the ligands' p shells, come from their occupations' response to shifted levels, self-consistently in r²SCAN, on the ground state's structure and magnetic order. A U belongs to its functional and orbitals, here the 2+ ions'. Gaps missed measured ones by 0.4 eV on average in chlorides, bromides and chalcogenides, and 1 in oxides. MnF₂'s is over 3 eV too narrow. The DFT code calculates the states, their responses and each U and V. Our own scripts take means, gaps and orbitals' shares from its outputs, and the middle of any V that it gives only as a range.", "caveats": ["U and V are calculated, but the orbitals on which they act were chosen here partly for giving gaps nearer to some measured ones, perhaps including this crystal's."]}, "notes": ["The DFT code calculated U and V by linear response in r²SCAN, from small finite shifts of the levels, in the ground state's magnetic order and with no atom moved, and repeated that until they were self-consistent."], "values": {"mean_U_by_linear_response_in_r²SCAN_in_eV": 5.89, "mean_V_to_the_ligands_by_linear_response_in_r²SCAN_in_eV": 0.47, "band_gap_by_r²SCAN+U+V_in_eV": 1.0, "band_gap_by_r²SCAN+U_with_its_own_U_and_no_V_in_eV": 0.97, "largest_moment_of_an_atom_by_r²SCAN+U+V_in_μB": 3.08}, "structure": {"origin_choice": 2, "cell": {"a": 10.295}, "sites": [["Hg", "8a", 0.125, 0.125, 0.125], ["Cr", "16d", 0.5, 0.5, 0.5], ["S", "32e", 0.2658, 0.2658, 0.2658]], "relaxed_in": "r²SCAN", "starting_structure": "a calculated one from the Materials Project"}, "notes_on_the_results": {"notes": ["U: Cr 5.89 eV. V: Cr–S 0.47 eV at 2.42 Å.", "Raising the d levels of one Cr atom drives electrons out of its shell at 0.281 per eV with the potential held, and at 0.110 once the other electrons have responded. U is roughly the difference of those two rates' reciprocals.", "Occupations of the natural d orbitals, out of 1: Cr, 4.25 electrons, majority 0.99 × 3, 0.44 × 2 and minority 0.17 × 2, 0.02 × 3.", "Band gap: U and V give 1.00 eV, the same U alone gives 0.97 eV, and plain r²SCAN gives 0.42 eV.", "Moments within atomic spheres, with U and V, with the same U alone and with neither, in turn: Cr 3.08, 3.12 and 2.80 μB.", "Within 0.3 eV of the k-mesh's band edges, the valence band is 93% S p, and the conduction band 55% Cr d, 17% S p and 28% other orbitals. Here d is counted on the 2+ ions' orbitals, and the other orbitals are all the rest, such as s bands and the other cations' empty shells.", "The valence band's top has the majority spin, by 0.22 eV, and the conduction band's bottom has the minority spin, by 0.25 eV."]}, "run_times": {"this_calculation": ["r²SCAN+U+V self-consistent Hubbard parameters by finite-difference linear response in the cell and a supercell, with ground states and bands (112 atoms, 1 k-point, spin-polarised): 9.6 min on 60 vCPUs (AMD EPYC)."]}}